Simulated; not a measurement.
{"formula": "C26H34I2N6Ni", "space_group": "P-1", "property": "orbital make-up of the electronic states", "method": {"name": "r²SCAN+rVV10, with Löwdin's projections of the states", "program": "our DFT code", "known_error": "In our tests on 61 crystals, our DFT code and VASP agreed within 0.05 eV on a centre and 1 point on a share nine times in ten, but another choice of orbitals often changes a share by 10 to 60% of itself, and typically moves a centre by 0.1 eV, or by 0.3 for an early metal's d and 0.7 for a metal's p."}, "notes": ["Our DFT code projects the states on free atoms' orbitals, made orthogonal by Löwdin's method, and our own script averages over energy, so counts and shares are approximate.", "A shell's centre is the mean energy of the middle 80% of its filled states, over all its element's atoms, and its marks are the means around their 10% and 90% points. Its count includes its share of the bonds, so a formally empty shell has one too.", "Energies are from the valence-band top, and states are counted down to −12 eV. A shell may have gaps between its marks, so its centre is a mean and needn't be a level. Weight in a distant band can pull a mark far out, and the centre too.", "The shares of the highest filled and the lowest empty state are means over any states that are degenerate with them. Those within 0.3 eV can differ, since a flatter band nearby can outweigh that state.", "The rest of the states lies in shells that aren't named, such as most elements' outer s, or in no orbital, as between the atoms. Most metals' empty p shells aren't projected on, so their neighbours' counts and shares take in part of that weight.", "These states are calculated without spin–orbit coupling, which would split I 5p.", "The remaining notes are on the crystal's structure and ground state.", "In a crystal of molecules, the gap in r²SCAN+rVV10 was typically 35 to 45% narrower than by G₀W₀ in our tests."], "caution": "Some of these results are doubtful; see the notes after them.", "values": {"filled_shells": {"N 2p": {"electrons_per_atom": 2.6, "centre_eV": -6.24, "lower_mark_eV": -10.0, "upper_mark_eV": -2.6}, "H 1s": {"electrons_per_atom": 0.7, "centre_eV": -6.18, "lower_mark_eV": -10.2, "upper_mark_eV": -3.7}, "Ni 3d": {"electrons_per_atom": 8.8, "centre_eV": -0.87, "lower_mark_eV": -3.5, "upper_mark_eV": 0.0}, "C 2p": {"electrons_per_atom": 2.9, "centre_eV": -5.78, "lower_mark_eV": -9.8, "upper_mark_eV": -2.7}, "I 5p": {"electrons_per_atom": 5.4, "centre_eV": -1.82, "lower_mark_eV": -3.4, "upper_mark_eV": -0.8}}, "shares_within_0.3_eV_of_the_valence_band_top_percent": {"Ni 3d": 83, "I 5p": 11, "C 2p": 1, "the rest": 4}, "shares_within_0.3_eV_of_the_conduction_band_bottom_percent": {"N 2p": 34, "C 2p": 32, "Ni 3d": 14, "I 5p": 10, "H 1s": 3, "the rest": 8}, "shares_of_the_highest_filled_state_percent": {"Ni 3d": 77, "I 5p": 20, "C 2p": 1, "the rest": 2}, "shares_of_the_lowest_empty_state_percent": {"Ni 3d": 28, "C 2p": 23, "I 5p": 20, "N 2p": 14, "H 1s": 2, "the rest": 13}}, "structure": {"cell": {"a": 8.664, "b": 9.575, "c": 9.348, "alpha": 77.95, "beta": 89.49, "gamma": 64.9}, "sites": [["N", "2i", 0.2609, 0.7069, 0.1659], ["N", "2i", 0.3036, 0.5241, 0.0613], ["N", "2i", 0.3541, 0.5526, 0.1797], ["H", "2i", 0.0667, 0.09, 0.4999], ["H", "2i", 0.0614, 0.5429, 0.3239], ["H", "2i", 0.0877, 0.4357, 0.9049], ["H", "2i", 0.0879, 0.8884, 0.7333], ["H", "2i", 0.1418, 0.3044, 0.5285], ["H", "2i", 0.1748, 0.8945, 0.2641], ["H", "2i", 0.2672, 0.7057, 0.3871], ["H", "2i", 0.3065, 0.2995, 0.0926], ["H", "2i", 0.3514, 0.7671, 0.5824], ["H", "2i", 0.3585, 0.9902, 0.3857], ["H", "2i", 0.3858, 0.3626, 0.9276], ["H", "2i", 0.4187, 0.1104, 0.605], ["H", "2i", 0.4258, 0.3389, 0.4173], ["H", "2i", 0.4612, 0.8535, 0.1808], ["H", "2i", 0.4432, 0.3313, 0.6913], ["H", "2i", 0.4883, 0.8392, 0.6436], ["H", "2i", 0.5099, 0.3029, 0.0994], ["Ni", "1a", 0, 0, 0], ["C", "2i", 0.0321, 0.1935, 0.4103], ["C", "2i", 0.0297, 0.4475, 0.3127], ["C", "2i", 0.0561, 0.5402, 0.8175], ["C", "2i", 0.0529, 0.7954, 0.7197], ["C", "2i", 0.0745, 0.3145, 0.4269], ["C", "2i", 0.098, 0.6619, 0.8356], ["C", "2i", 0.1516, 0.7823, 0.0418], ["C", "2i", 0.1812, 0.6577, 0.9724], ["C", "2i", 0.2816, 0.7768, 0.2847], ["C", "2i", 0.3814, 0.3616, 0.0439], ["C", "2i", 0.4513, 0.7881, 0.2886], ["C", "2i", 0.465, 0.8716, 0.4067], ["C", "2i", 0.4696, 0.7801, 0.5619], ["I", "2i", 0.2263, 0.0708, 0.8847]], "relaxed_in": "r²SCAN+rVV10", "starting_structure": "a measured one from the Crystallography Open Database"}, "ground_state": {"method": "r²SCAN+rVV10", "program": "our DFT code", "energy_above_hull_meV_per_atom": 194, "magnetic_order": "none"}, "notes_on_the_results": {"notes": ["What a shell has below the lowest energy that is counted, as in the 2s bands of N, O and F, is left out, so its count can be short. That limit may run through a band here, so the marks and centres of N 2p and H 1s may depend on it."]}, "run_times": {"this_property": ["Our DFT code, r²SCAN+rVV10 single point with density of states (69 atoms, 36 k-points, 294-point k-mesh for the density of states): 5.2 min on 16 vCPUs (Intel Xeon)."]}}